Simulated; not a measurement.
{"formula": "Ag5Sn2", "space_group": "C2/c", "property": "electric field gradients and quadrupole couplings", "method": {"name": "r²SCAN", "program": "dft", "known_error": "In our tests on 74 crystals, 83 quadrupole couplings of various elements lay typically 10% from the measured ones, and within 25% four times in five, though small ones can be far off."}, "notes": ["The gradients are for atoms at rest. Vzz is the tensor's principal value of largest size. A site's number counts its element's sites in the structure's order.", "Spin–orbit coupling is left out, which can move the gradients at and beside Sn. In our tests it moved some heavy elements' by next to nothing, and Bi's in Bi₂Se₃ by over half.", "The remaining notes are on the crystal's structure and ground state.", "r²SCAN puts grey tin, the reference for Sn, about 0.1 eV per atom too far below white tin, the metal (against the real difference in Mehl et al., arXiv:2010.07168). So a metal's formation energy can be about 0.1 eV too high for each Sn atom, as our fit to measured intermetallics also finds, with a wide scatter. That changes its energy above the hull only where elemental Sn is a competing phase."], "caution": "Some of these results are doubtful; see the notes after them.", "structure": {"cell": {"a": 13.543, "b": 5.199, "c": 7.723, "beta": 94.41}, "sites": [["Ag", "4e", 0, 0.1582, 0.25], ["Ag", "8f", 0.1496, 0.1569, 0.9646], ["Ag", "8f", 0.2116, 0.3288, 0.3145], ["Sn", "8f", 0.0819, 0.3298, 0.6058]], "relaxed_in": "r²SCAN", "starting_structure": "a calculated one from the Alexandria database"}, "values": {"sites": {"Ag1": {"Vzz_1e21_V_per_m2": -2.16, "asymmetry": 0.12, "Vzz_axis": "at 22° to its shortest bond (to Ag)"}, "Ag2": {"Vzz_1e21_V_per_m2": 1.6, "asymmetry": 0.84, "Vzz_axis": "at 51° to its shortest bond (to Ag)"}, "Ag3": {"Vzz_1e21_V_per_m2": 1.18, "asymmetry": 0.65, "Vzz_axis": "towards a neighbouring Sn"}, "Sn": {"Vzz_1e21_V_per_m2": -5.3, "asymmetry": 0.39}}}, "ground_state": {"method": "r²SCAN", "program": "dft", "energy_above_hull_meV_per_atom": 62, "magnetic_order": "none"}, "notes_on_the_results": {"notes": ["At Ag2, a coarser mesh of k-points changes the gradient by 9%.", "At Ag3, a coarser mesh of k-points changes the gradient by 10%.", "By Löwdin's projections, Ag1's d orbitals hold 9.83 electrons, and dxy + dx²−y² − (dxz + dyz)/2 − dz² is −0.01, with z along the axis of Vzz; Ag2's d orbitals hold 9.85 electrons, and dxy + dx²−y² − (dxz + dyz)/2 − dz² is −0.01, with z along the axis of Vzz; Ag3's d orbitals hold 9.85 electrons, and dxy + dx²−y² − (dxz + dyz)/2 − dz² is +0.03, with z along the axis of Vzz. These counts move charge from anions to cations, so they compare only between sites with like neighbours, and to about 0.03 electron. A positive imbalance makes Vzz more positive, but uneven p orbitals, which aren't counted, often outweigh it.", "At Sn, a coarser mesh of k-points may change the gradient by up to a quarter, or by 0.04 × 10²¹ V/m² where it is small.", "Where the asymmetry is near 1, Vzz's sign and axis say little."]}, "run_times": {"this_property": ["r²SCAN single point with electric field gradients, 2 runs (14 atoms): 15 s (360 k-points) and 29 s (672 k-points) on 16 vCPUs (Intel Xeon).", "r²SCAN single point (14 atoms, 360 k-points): 51 s on 16 vCPUs (Intel Xeon).", "Together these used 25 vCPU-minutes."]}}